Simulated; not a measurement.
{"material": "amorphous Ge₀.₉Zr₀.₁O₂ on 4H-SiC", "family": "amorphous insulators on GaN and silicon carbide", "design": {"channel": "4H-SiC", "host": "Ge", "guest": "Zr", "share": 0.1, "nitrogen": 0}, "what": "one periodic stack of amorphous Ge₀.₉Zr₀.₁O₂ and 4H-SiC(0001), with two interfaces", "formula": "Zr3C120Ge32H24O82Si120", "method": "Quenched from the melt with the learned potential PET-MAD, and partly relaxed in r²SCAN with the channel's inner planes held. The barriers use this stack's line-up, HSE06 edges for the channel, and dielectric-dependent PBE0 edges for the vibrating glass. The channel is two mirrored halves, whose backs are capped with hydrogen and face each other across a gap.", "check_against_measurements": {"summary": "Barriers for holes were compared with 18 photoemission values from three groups, mostly of simple oxides on GaN. A change of insulator within one group's values was 0.63 eV off, against 1.03 eV for predicting no change, but among the metal oxides alone it was hardly better than predicting no change. Barriers for electrons failed the same check (1.6 eV off, no better than no change), and oxynitrides, the interface's own dipole and the other properties are unchecked.", "properties": {"barrier for holes": {"bar": "missed, with an error in a change of 0.63 eV, where 0.5 was allowed and predicting no change gives 1.03", "least_change_taken_as_resolved": "0.65 eV"}}, "failed": {"barrier for electrons": "an error in a change of 1.63 eV, against a bar of 0.50 and 1.60 for predicting no change"}}, "known_limit": "Against 12 measured cases on GaN and SiC, ten of this method's conduction edges were within about 0.8 eV, as often high as low. MgO's was about 3 eV too low, and that of an oxide of Al and Ti 1.5 eV too high. So a change in the barrier for electrons between insulators was no better than predicting none.", "caveats": ["By our own rule, a cell is partly crystallised if its cations' strongest Bragg peak is over half a perfect crystal's. Glassy ones have 0.15 to 0.4 of it, and some lie between.", "The hybrid's gaps of these glasses can miss those of real films by about 2 eV either way. Silica's is 9.9 eV against a measured 8.9 (Afanas'ev and Stesmans, 2000), and MgO's barriers on GaN are 2.3 eV for holes and 0.1 for electrons, against a measured 1.2 and 2.8 (Supardan and colleagues, 2019)."], "quench_ps": 13.8, "partly_crystallised": false, "strongest_bragg_peak_of_the_cations": 0.196, "barriers_ev": {"electrons": 0.642, "holes": 2.743}, "r2scan_gap_at_one_k_point_ev": 2.331, "largest_force_left_ev_angstrom": 0.387, "structure_from_learned_potential": {"lattice_angstrom": [[9.228, 5.328, 0.0], [-9.228, 5.328, 0.0], [0.0, 0.0, 46.499]], "sites_fractional": [["Si", 0.9997, 0.5057, 0.5879], ["Si", 0.1652, 0.8312, 0.5898], ["Si", 1.0, 0.0061, 0.5905], ["Si", 0.1669, 0.336, 0.5871], ["Si", 0.3285, 0.6619, 0.5891], ["Si", 0.3369, 0.176, 0.5916], ["Si", 0.5047, 0.5047, 0.5875], ["Si", 0.6658, 0.8359, 0.5876], ["Si", 0.4955, 0.9987, 0.5914], ["Si", 0.6711, 0.3371, 0.59], ["Si", 0.8334, 0.6721, 0.587], ["Si", 0.8336, 0.1679, 0.5895], ["C", 0.1676, 0.6685, 0.5747], ["C", 0.3315, 0.0043, 0.5778], ["C", 0.1683, 0.169, 0.5764], ["C", 0.3353, 0.501, 0.575], ["C", 0.4961, 0.8326, 0.5765], ["C", 0.503, 0.3359, 0.5763], ["C", 0.6672, 0.6707, 0.5738], ["C", 0.8339, 0.0026, 0.5755], ["C", 0.6652, 0.1664, 0.5772], ["C", 0.8326, 0.5036, 0.5751], ["C", 0.0021, 0.8391, 0.5764], ["C", 0.9989, 0.3361, 0.5756], ["Si", 0.1671, 0.6672, 0.5348], ["Si", 0.333, 0.0011, 0.5362], ["Si", 0.1671, 0.1664, 0.5355], ["Si", 0.3337, 0.5004, 0.5347], ["Si", 0.4989, 0.8333, 0.5356], ["Si", 0.5003, 0.3331, 0.5355], ["Si", 0.6666, 0.6672, 0.5342], ["Si", 0.8336, 0.0005, 0.5351], ["Si", 0.666, 0.1662, 0.5359], ["Si", 0.8329, 0.5003, 0.5348], ["Si", 0.0008, 0.8349, 0.5355], ["Si", 0.9994, 0.3336, 0.535], ["C", 0.1667, 0.5, 0.5218], ["C", 0.3333, 0.8333, 0.5218], ["C", 0.1667, 1.0, 0.5218], ["C", 0.3333, 0.3333, 0.5218], ["C", 0.5, 0.6667, 0.5218], ["C", 0.5, 0.1667, 0.5218], ["C", 0.6667, 0.5, 0.5218], ["C", 0.8333, 0.8333, 0.5218], ["C", 0.6667, 1.0, 0.5218], ["C", 0.8333, 0.3333, 0.5218], ["C", 0.0, 0.6667, 0.5218], ["C", 0.0, 0.1667, 0.5218], ["Si", 0.1667, 0.5, 0.481], ["Si", 0.3333, 0.8333, 0.481], ["Si", 0.1667, 1.0, 0.481], ["Si", 0.3333, 0.3333, 0.481], ["Si", 0.5, 0.6667, 0.481], ["Si", 0.5, 0.1667, 0.481], ["Si", 0.6667, 0.5, 0.481], ["Si", 0.8333, 0.8333, 0.481], ["Si", 0.6667, 1.0, 0.481], ["Si", 0.8333, 0.3333, 0.481], ["Si", 0.0, 0.6667, 0.481], ["Si", 0.0, 0.1667, 0.481], ["C", 0.1667, 0.6667, 0.4675], ["C", 0.3333, 0.0, 0.4675], ["C", 0.1667, 0.1667, 0.4675], ["C", 0.3333, 0.5, 0.4675], ["C", 0.5, 0.8333, 0.4675], ["C", 0.5, 0.3333, 0.4675], ["C", 0.6667, 0.6667, 0.4675], ["C", 0.8333, 0.0, 0.4675], ["C", 0.6667, 0.1667, 0.4675], ["C", 0.8333, 0.5, 0.4675], ["C", 0.0, 0.8333, 0.4675], ["C", 0.0, 0.3333, 0.4675], ["Si", 0.1667, 0.6667, 0.4269], ["Si", 0.3333, 0.0, 0.4269], ["Si", 0.1667, 0.1667, 0.4269], ["Si", 0.3333, 0.5, 0.4269], ["Si", 0.5, 0.8333, 0.4269], ["Si", 0.5, 0.3333, 0.4269], ["Si", 0.6667, 0.6667, 0.4269], ["Si", 0.8333, 0.0, 0.4269], ["Si", 0.6667, 0.1667, 0.4269], ["Si", 0.8333, 0.5, 0.4269], ["Si", 0.0, 0.8333, 0.4269], ["Si", 0.0, 0.3333, 0.4269], ["C", 1.0, 0.5, 0.4135], ["C", 0.1667, 0.8333, 0.4135], ["C", 0.0, 0.0, 0.4135], ["C", 0.1667, 0.3333, 0.4135], ["C", 0.3333, 0.6667, 0.4135], ["C", 0.3333, 0.1667, 0.4135], ["C", 0.5, 0.5, 0.4135], ["C", 0.6667, 0.8333, 0.4135], ["C", 0.5, 1.0, 0.4135], ["C", 0.6667, 0.3333, 0.4135], ["C", 0.8333, 0.6667, 0.4135], ["C", 0.8333, 0.1667, 0.4135], ["Si", 1.0, 0.5, 0.3728], ["Si", 0.1667, 0.8333, 0.3728], ["Si", 0.0, 0.0, 0.3728], ["Si", 0.1667, 0.3333, 0.3728], ["Si", 0.3333, 0.6667, 0.3728], ["Si", 0.3333, 0.1667, 0.3728], ["Si", 0.5, 0.5, 0.3728], ["Si", 0.6667, 0.8333, 0.3728], ["Si", 0.5, 1.0, 0.3728], ["Si", 0.6667, 0.3333, 0.3728], ["Si", 0.8333, 0.6667, 0.3728], ["Si", 0.8333, 0.1667, 0.3728], ["C", 0.1667, 0.6667, 0.3592], ["C", 0.3333, 0.0, 0.3592], ["C", 0.1667, 0.1667, 0.3592], ["C", 0.3333, 0.5, 0.3592], ["C", 0.5, 0.8333, 0.3592], ["C", 0.5, 0.3333, 0.3592], ["C", 0.6667, 0.6667, 0.3592], ["C", 0.8333, 0.0, 0.3592], ["C", 0.6667, 0.1667, 0.3592], ["C", 0.8333, 0.5, 0.3592], ["C", 0.0, 0.8333, 0.3592], ["C", 0.0, 0.3333, 0.3592], ["H", 0.1667, 0.6667, 0.3362], ["H", 0.3333, 0.0, 0.3362], ["H", 0.1667, 0.1667, 0.3362], ["H", 0.3333, 0.5, 0.3362], ["H", 0.5, 0.8333, 0.3362], ["H", 0.5, 0.3333, 0.3362], ["H", 0.6667, 0.6667, 0.3362], ["H", 0.8333, 0.0, 0.3362], ["H", 0.6667, 0.1667, 0.3362], ["H", 0.8333, 0.5, 0.3362], ["H", 0.0, 0.8333, 0.3362], ["H", 0.0, 0.3333, 0.3362], ["Si", 0.0011, 0.5009, 0.9987], ["Si", 0.1716, 0.8431, 0.0004], ["Si", 0.0, 0.0084, 0.0002], ["Si", 0.1679, 0.3378, 0.0018], ["Si", 0.3343, 0.6652, 0.9997], ["Si", 0.3383, 0.1756, 0.9997], ["Si", 0.5022, 0.5048, 0.0005], ["Si", 0.6649, 0.8359, 0.9996], ["Si", 0.5015, 0.0054, 0.0002], ["Si", 0.6713, 0.3464, 0.9983], ["Si", 0.8448, 0.6802, 0.9972], ["Si", 0.833, 0.1677, 0.0002], ["C", 0.1684, 0.6698, 0.012], ["C", 0.3382, 0.0081, 0.0137], ["C", 0.1686, 0.1709, 0.0136], ["C", 0.3353, 0.503, 0.0148], ["C", 0.4991, 0.8356, 0.0132], ["C", 0.5044, 0.3399, 0.0136], ["C", 0.6716, 0.6721, 0.012], ["C", 0.8314, 0.0015, 0.0137], ["C", 0.6688, 0.1746, 0.0123], ["C", 0.8387, 0.5089, 0.0122], ["C", 0.0045, 0.8431, 0.0137], ["C", 0.9992, 0.3349, 0.0137], ["Si", 0.1667, 0.6669, 0.0535], ["Si", 0.3342, 0.0016, 0.0541], ["Si", 0.1671, 0.1669, 0.0542], ["Si", 0.3338, 0.5006, 0.0547], ["Si", 0.4996, 0.8334, 0.054], ["Si", 0.501, 0.3344, 0.054], ["Si", 0.6681, 0.6677, 0.0534], ["Si", 0.8328, 0.9998, 0.0542], ["Si", 0.667, 0.1686, 0.0536], ["Si", 0.8343, 0.5019, 0.0533], ["Si", 0.0003, 0.8348, 0.0539], ["Si", 0.9994, 0.3336, 0.0542], ["C", 0.1667, 0.5, 0.0676], ["C", 0.3333, 0.8333, 0.0676], ["C", 0.1667, 1.0, 0.0676], ["C", 0.3333, 0.3333, 0.0676], ["C", 0.5, 0.6667, 0.0676], ["C", 0.5, 0.1667, 0.0676], ["C", 0.6667, 0.5, 0.0676], ["C", 0.8333, 0.8333, 0.0676], ["C", 0.6667, 1.0, 0.0676], ["C", 0.8333, 0.3333, 0.0676], ["C", 0.0, 0.6667, 0.0676], ["C", 0.0, 0.1667, 0.0676], ["Si", 0.1667, 0.5, 0.1083], ["Si", 0.3333, 0.8333, 0.1083], ["Si", 0.1667, 1.0, 0.1083], ["Si", 0.3333, 0.3333, 0.1083], ["Si", 0.5, 0.6667, 0.1083], ["Si", 0.5, 0.1667, 0.1083], ["Si", 0.6667, 0.5, 0.1083], ["Si", 0.8333, 0.8333, 0.1083], ["Si", 0.6667, 1.0, 0.1083], ["Si", 0.8333, 0.3333, 0.1083], ["Si", 0.0, 0.6667, 0.1083], ["Si", 0.0, 0.1667, 0.1083], ["C", 0.1667, 0.6667, 0.1219], ["C", 0.3333, 0.0, 0.1219], ["C", 0.1667, 0.1667, 0.1219], ["C", 0.3333, 0.5, 0.1219], ["C", 0.5, 0.8333, 0.1219], ["C", 0.5, 0.3333, 0.1219], ["C", 0.6667, 0.6667, 0.1219], ["C", 0.8333, 0.0, 0.1219], ["C", 0.6667, 0.1667, 0.1219], ["C", 0.8333, 0.5, 0.1219], ["C", 0.0, 0.8333, 0.1219], ["C", 0.0, 0.3333, 0.1219], ["Si", 0.1667, 0.6667, 0.1625], ["Si", 0.3333, 0.0, 0.1625], ["Si", 0.1667, 0.1667, 0.1625], ["Si", 0.3333, 0.5, 0.1625], ["Si", 0.5, 0.8333, 0.1625], ["Si", 0.5, 0.3333, 0.1625], ["Si", 0.6667, 0.6667, 0.1625], ["Si", 0.8333, 0.0, 0.1625], ["Si", 0.6667, 0.1667, 0.1625], ["Si", 0.8333, 0.5, 0.1625], ["Si", 0.0, 0.8333, 0.1625], ["Si", 0.0, 0.3333, 0.1625], ["C", 1.0, 0.5, 0.1759], ["C", 0.1667, 0.8333, 0.1759], ["C", 0.0, 0.0, 0.1759], ["C", 0.1667, 0.3333, 0.1759], ["C", 0.3333, 0.6667, 0.1759], ["C", 0.3333, 0.1667, 0.1759], ["C", 0.5, 0.5, 0.1759], ["C", 0.6667, 0.8333, 0.1759], ["C", 0.5, 1.0, 0.1759], ["C", 0.6667, 0.3333, 0.1759], ["C", 0.8333, 0.6667, 0.1759], ["C", 0.8333, 0.1667, 0.1759], ["Si", 1.0, 0.5, 0.2166], ["Si", 0.1667, 0.8333, 0.2166], ["Si", 0.0, 0.0, 0.2166], ["Si", 0.1667, 0.3333, 0.2166], ["Si", 0.3333, 0.6667, 0.2166], ["Si", 0.3333, 0.1667, 0.2166], ["Si", 0.5, 0.5, 0.2166], ["Si", 0.6667, 0.8333, 0.2166], ["Si", 0.5, 1.0, 0.2166], ["Si", 0.6667, 0.3333, 0.2166], ["Si", 0.8333, 0.6667, 0.2166], ["Si", 0.8333, 0.1667, 0.2166], ["C", 0.1667, 0.6667, 0.2302], ["C", 0.3333, 0.0, 0.2302], ["C", 0.1667, 0.1667, 0.2302], ["C", 0.3333, 0.5, 0.2302], ["C", 0.5, 0.8333, 0.2302], ["C", 0.5, 0.3333, 0.2302], ["C", 0.6667, 0.6667, 0.2302], ["C", 0.8333, 0.0, 0.2302], ["C", 0.6667, 0.1667, 0.2302], ["C", 0.8333, 0.5, 0.2302], ["C", 0.0, 0.8333, 0.2302], ["C", 0.0, 0.3333, 0.2302], ["H", 0.1667, 0.6667, 0.2532], ["H", 0.3333, 0.0, 0.2532], ["H", 0.1667, 0.1667, 0.2532], ["H", 0.3333, 0.5, 0.2532], ["H", 0.5, 0.8333, 0.2532], ["H", 0.5, 0.3333, 0.2532], ["H", 0.6667, 0.6667, 0.2532], ["H", 0.8333, 0.0, 0.2532], ["H", 0.6667, 0.1667, 0.2532], ["H", 0.8333, 0.5, 0.2532], ["H", 0.0, 0.8333, 0.2532], ["H", 0.0, 0.3333, 0.2532], ["O", 0.6869, 0.1419, 0.8043], ["Ge", 0.9931, 0.4182, 0.9293], ["O", 0.9893, 0.2554, 0.919], ["O", 0.577, 0.0675, 0.7452], ["Ge", 0.9035, 0.0912, 0.9383], ["O", 0.0002, 0.4882, 0.9637], ["O", 0.489, 0.5041, 0.9654], ["Ge", 0.688, 0.4136, 0.9268], ["O", 0.6683, 0.8274, 0.623], ["O", 0.8184, 0.9827, 0.6742], ["O", 0.8501, 0.6293, 0.8001], ["O", 0.5658, 0.3667, 0.6739], ["Ge", 0.6648, 0.9392, 0.8808], ["O", 0.1809, 0.8657, 0.9661], ["Ge", 0.1737, 0.215, 0.8336], ["O", 0.259, 0.1689, 0.6834], ["O", 0.8126, 0.3087, 0.8531], ["Ge", 0.9734, 0.3487, 0.6952], ["O", 0.5501, 0.4243, 0.7973], ["O", 0.306, 0.6344, 0.6244], ["O", 0.8865, 0.7852, 0.8717], ["O", 0.9941, 0.0229, 0.9642], ["Ge", 0.9543, 0.9721, 0.8753], ["Ge", 0.3505, 0.2218, 0.928], ["O", 0.7014, 0.577, 0.9141], ["O", 0.21, 0.2694, 0.7387], ["O", 0.2122, 0.0552, 0.9173], ["Ge", 0.7107, 0.5085, 0.7774], ["O", 0.9962, 0.5126, 0.6226], ["O", 0.4569, 0.0397, 0.6887], ["O", 0.4764, 0.9808, 0.6258], ["Ge", 0.2241, 0.7017, 0.841], ["O", 0.1113, 0.5183, 0.669], ["O", 0.0639, 0.4794, 0.7229], ["O", 0.8052, 0.3025, 0.6785], ["O", 0.4653, 0.606, 0.7234], ["Ge", 0.3903, 0.2925, 0.6607], ["O", 0.0868, 0.5428, 0.857], ["O", 0.3299, 0.3769, 0.9192], ["O", 0.0472, 0.2616, 0.6712], ["O", 0.8262, 0.6832, 0.6223], ["Ge", 0.5537, 0.9014, 0.9436], ["O", 0.1751, 0.5371, 0.9161], ["O", 0.2382, 0.65, 0.7704], ["O", 0.9633, 0.2272, 0.7722], ["O", 0.3144, 0.8049, 0.7217], ["O", 0.5753, 0.0097, 0.8614], ["Ge", 0.2404, 0.7226, 0.906], ["Ge", 0.676, 0.6809, 0.638], ["O", 0.1485, 0.768, 0.8158], ["Ge", 0.1619, 0.658, 0.7378], ["O", 0.8402, 0.1655, 0.6246], ["O", 0.878, 0.1875, 0.7191], ["Ge", 0.9797, 0.3915, 0.8361], ["Ge", 0.2154, 0.474, 0.6469], ["O", 0.349, 0.2028, 0.6272], ["O", 0.1712, 0.3476, 0.9666], ["O", 0.1683, 0.3343, 0.6224], ["O", 0.6774, 0.3688, 0.9635], ["Ge", 0.357, 0.6174, 0.7898], ["O", 0.5372, 0.7254, 0.7784], ["Ge", 0.4836, 0.6282, 0.687], ["Ge", 0.7046, 0.6567, 0.8809], ["O", 0.2964, 0.8008, 0.8717], ["Ge", 0.6502, 0.1668, 0.8397], ["O", 0.3009, 0.0594, 0.7369], ["Ge", 0.5188, 0.3813, 0.8342], ["Ge", 0.8631, 0.017, 0.7113], ["O", 0.9813, 0.4613, 0.8012], ["Ge", 0.1419, 0.2695, 0.7737], ["Zr", 0.7646, 0.2079, 0.7657], ["O", 0.7164, 0.8843, 0.7307], ["O", 0.4252, 0.8152, 0.917], ["O", 0.7022, 0.6135, 0.749], ["O", 0.7473, 0.382, 0.7611], ["O", 0.118, 0.0708, 0.858], ["O", 0.8761, 0.7125, 0.9631], ["O", 0.9988, 0.0237, 0.6259], ["O", 0.7014, 0.006, 0.9182], ["O", 0.3422, 0.647, 0.964], ["Ge", 0.6151, 0.7128, 0.7466], ["O", 0.6818, 0.3411, 0.6248], ["O", 0.8266, 0.1542, 0.965], ["Zr", 0.0488, 0.8683, 0.9369], ["O", 0.6548, 0.8415, 0.9638], ["O", 0.0925, 0.7419, 0.9134], ["O", 0.5204, 0.2208, 0.8408], ["O", 0.2852, 0.4327, 0.7872], ["O", 0.8323, 0.0236, 0.8629], ["O", 0.1582, 0.7774, 0.6758], ["Zr", 0.3644, 0.8775, 0.6621], ["Ge", 0.4197, 0.9992, 0.7257], ["O", 0.523, 0.2722, 0.9132], ["O", 0.0147, 0.997, 0.7168], ["O", 0.5247, 0.5219, 0.6228], ["O", 0.3586, 0.6766, 0.8247], ["O", 0.1576, 0.8064, 0.6246], ["O", 0.0314, 0.6861, 0.7553], ["O", 0.5022, 0.0019, 0.9647], ["O", 0.3488, 0.1934, 0.9653], ["O", 0.0535, 0.2801, 0.8347], ["O", 0.6543, 0.6648, 0.6747], ["Ge", 0.3278, 0.4803, 0.9486], ["O", 0.9315, 0.9709, 0.9138], ["Ge", 0.93, 0.11, 0.6487], ["Ge", 0.2003, 0.1246, 0.7197], ["Ge", 0.7349, 0.396, 0.6605], ["O", 0.16, 0.1517, 0.7981], ["O", 0.3535, 0.4555, 0.6679], ["O", 0.8417, 0.4126, 0.9131], ["O", 0.645, 0.532, 0.8533], ["Ge", 0.0167, 0.6406, 0.7926], ["O", 0.8705, 0.5759, 0.6667], ["Ge", 0.0452, 0.6478, 0.6511], ["O", 0.6069, 0.7525, 0.8825], ["O", 0.3471, 0.3487, 0.8438], ["O", 0.4419, 0.7486, 0.6723]]}, "structure_after_r2scan": {"lattice_angstrom": [[9.228, 5.328, 0.0], [-9.228, 5.328, 0.0], [0.0, 0.0, 46.499]], "sites_fractional": [["Si", 0.998, 0.505, 0.5883], ["Si", 0.1715, 0.8376, 0.5895], ["Si", 0.9982, 0.0008, 0.5901], ["Si", 0.1667, 0.3359, 0.5887], ["Si", 0.3266, 0.6629, 0.5878], ["Si", 0.3341, 0.1702, 0.5906], ["Si", 0.501, 0.5023, 0.5879], ["Si", 0.6641, 0.8321, 0.5877], ["Si", 0.4978, 0.9986, 0.5903], ["Si", 0.668, 0.3324, 0.5903], ["Si", 0.833, 0.668, 0.5886], ["Si", 0.8324, 0.1638, 0.59], ["C", 0.1651, 0.6684, 0.5747], ["C", 0.3355, 0.0056, 0.5761], ["C", 0.166, 0.1675, 0.5769], ["C", 0.3331, 0.5, 0.5752], ["C", 0.4964, 0.8313, 0.576], ["C", 0.5012, 0.3343, 0.5768], ["C", 0.667, 0.6676, 0.5746], ["C", 0.8322, 0.9992, 0.5756], ["C", 0.6666, 0.1655, 0.5769], ["C", 0.8302, 0.5002, 0.5757], ["C", 0.0013, 0.8353, 0.5769], ["C", 0.9982, 0.3346, 0.5767], ["Si", 0.1663, 0.6671, 0.5348], ["Si", 0.334, 0.0015, 0.5356], ["Si", 0.1665, 0.1663, 0.5357], ["Si", 0.3333, 0.5, 0.5348], ["Si", 0.4991, 0.8329, 0.5352], ["Si", 0.5002, 0.333, 0.5356], ["Si", 0.6668, 0.6667, 0.5346], ["Si", 0.8332, 0.9999, 0.5352], ["Si", 0.6665, 0.1663, 0.5358], ["Si", 0.8323, 0.4997, 0.5351], ["Si", 0.0004, 0.8338, 0.5356], ["Si", 0.9993, 0.3333, 0.5355], ["C", 0.1667, 0.5, 0.5218], ["C", 0.3333, 0.8333, 0.5218], ["C", 0.1667, 1.0, 0.5218], ["C", 0.3333, 0.3333, 0.5218], ["C", 0.5, 0.6667, 0.5218], ["C", 0.5, 0.1667, 0.5218], ["C", 0.6667, 0.5, 0.5218], ["C", 0.8333, 0.8333, 0.5218], ["C", 0.6667, 1.0, 0.5218], ["C", 0.8333, 0.3333, 0.5218], ["C", 0.0, 0.6667, 0.5218], ["C", 0.0, 0.1667, 0.5218], ["Si", 0.1667, 0.5, 0.481], ["Si", 0.3333, 0.8333, 0.481], ["Si", 0.1667, 1.0, 0.481], ["Si", 0.3333, 0.3333, 0.481], ["Si", 0.5, 0.6667, 0.481], ["Si", 0.5, 0.1667, 0.481], ["Si", 0.6667, 0.5, 0.481], ["Si", 0.8333, 0.8333, 0.481], ["Si", 0.6667, 1.0, 0.481], ["Si", 0.8333, 0.3333, 0.481], ["Si", 0.0, 0.6667, 0.481], ["Si", 0.0, 0.1667, 0.481], ["C", 0.1667, 0.6667, 0.4675], ["C", 0.3333, 0.0, 0.4675], ["C", 0.1667, 0.1667, 0.4675], ["C", 0.3333, 0.5, 0.4675], ["C", 0.5, 0.8333, 0.4675], ["C", 0.5, 0.3333, 0.4675], ["C", 0.6667, 0.6667, 0.4675], ["C", 0.8333, 0.0, 0.4675], ["C", 0.6667, 0.1667, 0.4675], ["C", 0.8333, 0.5, 0.4675], ["C", 0.0, 0.8333, 0.4675], ["C", 0.0, 0.3333, 0.4675], ["Si", 0.1667, 0.6667, 0.4269], ["Si", 0.3333, 0.0, 0.4269], ["Si", 0.1667, 0.1667, 0.4269], ["Si", 0.3333, 0.5, 0.4269], ["Si", 0.5, 0.8333, 0.4269], ["Si", 0.5, 0.3333, 0.4269], ["Si", 0.6667, 0.6667, 0.4269], ["Si", 0.8333, 0.0, 0.4269], ["Si", 0.6667, 0.1667, 0.4269], ["Si", 0.8333, 0.5, 0.4269], ["Si", 0.0, 0.8333, 0.4269], ["Si", 0.0, 0.3333, 0.4269], ["C", 1.0, 0.5, 0.4135], ["C", 0.1667, 0.8333, 0.4135], ["C", 0.0, 0.0, 0.4135], ["C", 0.1667, 0.3333, 0.4135], ["C", 0.3333, 0.6667, 0.4135], ["C", 0.3333, 0.1667, 0.4135], ["C", 0.5, 0.5, 0.4135], ["C", 0.6667, 0.8333, 0.4135], ["C", 0.5, 1.0, 0.4135], ["C", 0.6667, 0.3333, 0.4135], ["C", 0.8333, 0.6667, 0.4135], ["C", 0.8333, 0.1667, 0.4135], ["Si", 1.0, 0.5, 0.3728], ["Si", 0.1667, 0.8333, 0.3728], ["Si", 0.0, 0.0, 0.3728], ["Si", 0.1667, 0.3333, 0.3728], ["Si", 0.3333, 0.6667, 0.3728], ["Si", 0.3333, 0.1667, 0.3728], ["Si", 0.5, 0.5, 0.3728], ["Si", 0.6667, 0.8333, 0.3728], ["Si", 0.5, 1.0, 0.3728], ["Si", 0.6667, 0.3333, 0.3728], ["Si", 0.8333, 0.6667, 0.3728], ["Si", 0.8333, 0.1667, 0.3728], ["C", 0.1667, 0.6667, 0.3592], ["C", 0.3333, 0.0, 0.3592], ["C", 0.1667, 0.1667, 0.3592], ["C", 0.3333, 0.5, 0.3592], ["C", 0.5, 0.8333, 0.3592], ["C", 0.5, 0.3333, 0.3592], ["C", 0.6667, 0.6667, 0.3592], ["C", 0.8333, 0.0, 0.3592], ["C", 0.6667, 0.1667, 0.3592], ["C", 0.8333, 0.5, 0.3592], ["C", 0.0, 0.8333, 0.3592], ["C", 0.0, 0.3333, 0.3592], ["H", 0.1667, 0.6667, 0.3362], ["H", 0.3333, 0.0, 0.3362], ["H", 0.1667, 0.1667, 0.3362], ["H", 0.3333, 0.5, 0.3362], ["H", 0.5, 0.8333, 0.3362], ["H", 0.5, 0.3333, 0.3362], ["H", 0.6667, 0.6667, 0.3362], ["H", 0.8333, 0.0, 0.3362], ["H", 0.6667, 0.1667, 0.3362], ["H", 0.8333, 0.5, 0.3362], ["H", 0.0, 0.8333, 0.3362], ["H", 0.0, 0.3333, 0.3362], ["Si", 0.0001, 0.4945, 0.9991], ["Si", 0.1687, 0.8364, 0.0011], ["Si", 0.9969, 0.0003, 0.9997], ["Si", 0.1676, 0.334, 0.0012], ["Si", 0.3372, 0.672, 0.0004], ["Si", 0.3345, 0.1661, 0.0], ["Si", 0.4948, 0.4996, 0.9985], ["Si", 0.6667, 0.8318, 0.0017], ["Si", 0.5022, 0.0014, 0.0009], ["Si", 0.6668, 0.3373, 0.9995], ["Si", 0.8414, 0.6701, 0.9976], ["Si", 0.8323, 0.1654, 0.0014], ["C", 0.1659, 0.6652, 0.0125], ["C", 0.3364, 0.0018, 0.014], ["C", 0.1663, 0.1657, 0.013], ["C", 0.333, 0.5025, 0.0137], ["C", 0.5022, 0.8354, 0.0149], ["C", 0.4995, 0.3356, 0.0129], ["C", 0.668, 0.6639, 0.0117], ["C", 0.8323, 0.9995, 0.0141], ["C", 0.6675, 0.17, 0.0133], ["C", 0.8362, 0.5013, 0.0124], ["C", 0.0011, 0.8366, 0.0136], ["C", 0.9998, 0.3309, 0.014], ["Si", 0.1661, 0.6657, 0.0537], ["Si", 0.334, 0.0005, 0.0543], ["Si", 0.1663, 0.1659, 0.0539], ["Si", 0.3335, 0.5005, 0.0541], ["Si", 0.5002, 0.8336, 0.0547], ["Si", 0.5, 0.3341, 0.0537], ["Si", 0.6669, 0.6652, 0.0533], ["Si", 0.8333, 0.9998, 0.0545], ["Si", 0.6666, 0.1674, 0.0541], ["Si", 0.8341, 0.5006, 0.0534], ["Si", 0.9998, 0.8339, 0.0539], ["Si", 0.9999, 0.3331, 0.0544], ["C", 0.1667, 0.5, 0.0676], ["C", 0.3333, 0.8333, 0.0676], ["C", 0.1667, 1.0, 0.0676], ["C", 0.3333, 0.3333, 0.0676], ["C", 0.5, 0.6667, 0.0676], ["C", 0.5, 0.1667, 0.0676], ["C", 0.6667, 0.5, 0.0676], ["C", 0.8333, 0.8333, 0.0676], ["C", 0.6667, 1.0, 0.0676], ["C", 0.8333, 0.3333, 0.0676], ["C", 0.0, 0.6667, 0.0676], ["C", 0.0, 0.1667, 0.0676], ["Si", 0.1667, 0.5, 0.1083], ["Si", 0.3333, 0.8333, 0.1083], ["Si", 0.1667, 1.0, 0.1083], ["Si", 0.3333, 0.3333, 0.1083], ["Si", 0.5, 0.6667, 0.1083], ["Si", 0.5, 0.1667, 0.1083], ["Si", 0.6667, 0.5, 0.1083], ["Si", 0.8333, 0.8333, 0.1083], ["Si", 0.6667, 1.0, 0.1083], ["Si", 0.8333, 0.3333, 0.1083], ["Si", 0.0, 0.6667, 0.1083], ["Si", 0.0, 0.1667, 0.1083], ["C", 0.1667, 0.6667, 0.1219], ["C", 0.3333, 0.0, 0.1219], ["C", 0.1667, 0.1667, 0.1219], ["C", 0.3333, 0.5, 0.1219], ["C", 0.5, 0.8333, 0.1219], ["C", 0.5, 0.3333, 0.1219], ["C", 0.6667, 0.6667, 0.1219], ["C", 0.8333, 0.0, 0.1219], ["C", 0.6667, 0.1667, 0.1219], ["C", 0.8333, 0.5, 0.1219], ["C", 0.0, 0.8333, 0.1219], ["C", 0.0, 0.3333, 0.1219], ["Si", 0.1667, 0.6667, 0.1625], ["Si", 0.3333, 0.0, 0.1625], ["Si", 0.1667, 0.1667, 0.1625], ["Si", 0.3333, 0.5, 0.1625], ["Si", 0.5, 0.8333, 0.1625], ["Si", 0.5, 0.3333, 0.1625], ["Si", 0.6667, 0.6667, 0.1625], ["Si", 0.8333, 0.0, 0.1625], ["Si", 0.6667, 0.1667, 0.1625], ["Si", 0.8333, 0.5, 0.1625], ["Si", 0.0, 0.8333, 0.1625], ["Si", 0.0, 0.3333, 0.1625], ["C", 1.0, 0.5, 0.1759], ["C", 0.1667, 0.8333, 0.1759], ["C", 0.0, 0.0, 0.1759], ["C", 0.1667, 0.3333, 0.1759], ["C", 0.3333, 0.6667, 0.1759], ["C", 0.3333, 0.1667, 0.1759], ["C", 0.5, 0.5, 0.1759], ["C", 0.6667, 0.8333, 0.1759], ["C", 0.5, 1.0, 0.1759], ["C", 0.6667, 0.3333, 0.1759], ["C", 0.8333, 0.6667, 0.1759], ["C", 0.8333, 0.1667, 0.1759], ["Si", 1.0, 0.5, 0.2166], ["Si", 0.1667, 0.8333, 0.2166], ["Si", 0.0, 0.0, 0.2166], ["Si", 0.1667, 0.3333, 0.2166], ["Si", 0.3333, 0.6667, 0.2166], ["Si", 0.3333, 0.1667, 0.2166], ["Si", 0.5, 0.5, 0.2166], ["Si", 0.6667, 0.8333, 0.2166], ["Si", 0.5, 1.0, 0.2166], ["Si", 0.6667, 0.3333, 0.2166], ["Si", 0.8333, 0.6667, 0.2166], ["Si", 0.8333, 0.1667, 0.2166], ["C", 0.1667, 0.6667, 0.2302], ["C", 0.3333, 0.0, 0.2302], ["C", 0.1667, 0.1667, 0.2302], ["C", 0.3333, 0.5, 0.2302], ["C", 0.5, 0.8333, 0.2302], ["C", 0.5, 0.3333, 0.2302], ["C", 0.6667, 0.6667, 0.2302], ["C", 0.8333, 0.0, 0.2302], ["C", 0.6667, 0.1667, 0.2302], ["C", 0.8333, 0.5, 0.2302], ["C", 0.0, 0.8333, 0.2302], ["C", 0.0, 0.3333, 0.2302], ["H", 0.1667, 0.6667, 0.2532], ["H", 0.3333, 0.0, 0.2532], ["H", 0.1667, 0.1667, 0.2532], ["H", 0.3333, 0.5, 0.2532], ["H", 0.5, 0.8333, 0.2532], ["H", 0.5, 0.3333, 0.2532], ["H", 0.6667, 0.6667, 0.2532], ["H", 0.8333, 0.0, 0.2532], ["H", 0.6667, 0.1667, 0.2532], ["H", 0.8333, 0.5, 0.2532], ["H", 0.0, 0.8333, 0.2532], ["H", 0.0, 0.3333, 0.2532], ["O", 0.6484, 0.0491, 0.805], ["Ge", 0.9345, 0.315, 0.9413], ["O", 0.984, 0.2042, 0.9209], ["O", 0.527, 0.974, 0.7451], ["Ge", 0.8814, 0.0254, 0.9355], ["O", 0.9984, 0.4692, 0.9637], ["O", 0.4699, 0.4961, 0.963], ["Ge", 0.6685, 0.3482, 0.9274], ["O", 0.6636, 0.8202, 0.6234], ["O", 0.784, 0.9203, 0.672], ["O", 0.816, 0.529, 0.804], ["O", 0.5319, 0.3007, 0.6764], ["Ge", 0.6192, 0.8665, 0.8865], ["O", 0.1764, 0.8484, 0.9667], ["Ge", 0.1312, 0.1136, 0.8318], ["O", 0.229, 0.0949, 0.6815], ["O", 0.7824, 0.2292, 0.8533], ["Ge", 0.9328, 0.2678, 0.6964], ["O", 0.5173, 0.3519, 0.798], ["O", 0.3009, 0.6448, 0.6237], ["O", 0.84, 0.6996, 0.8715], ["O", 0.9801, 0.9951, 0.9638], ["Ge", 0.9074, 0.8863, 0.8742], ["Ge", 0.3395, 0.1565, 0.9279], ["O", 0.678, 0.507, 0.9147], ["O", 0.1676, 0.1788, 0.7374], ["O", 0.203, 0.9931, 0.9166], ["Ge", 0.6807, 0.4229, 0.779], ["O", 0.9907, 0.5182, 0.6228], ["O", 0.4235, 0.9501, 0.6872], ["O", 0.4887, 0.9795, 0.6249], ["Ge", 0.202, 0.5972, 0.8424], ["O", 0.0781, 0.452, 0.6683], ["O", 0.0265, 0.3969, 0.7235], ["O", 0.7704, 0.2386, 0.6793], ["O", 0.449, 0.5306, 0.7238], ["Ge", 0.359, 0.2366, 0.6616], ["O", 0.071, 0.4397, 0.8596], ["O", 0.322, 0.3057, 0.9169], ["O", 0.0116, 0.1871, 0.6748], ["O", 0.8192, 0.6691, 0.6243], ["Ge", 0.5212, 0.8524, 0.9495], ["O", 0.238, 0.5045, 0.9189], ["O", 0.2196, 0.5653, 0.7705], ["O", 0.9184, 0.1296, 0.7718], ["O", 0.2676, 0.7134, 0.7218], ["O", 0.5417, 0.9417, 0.8642], ["Ge", 0.2577, 0.6693, 0.9072], ["Ge", 0.6687, 0.6713, 0.6384], ["O", 0.1201, 0.6683, 0.8197], ["Ge", 0.1281, 0.57, 0.7401], ["O", 0.8321, 0.1487, 0.6254], ["O", 0.8304, 0.1038, 0.7193], ["Ge", 0.9517, 0.2971, 0.8379], ["Ge", 0.2377, 0.4864, 0.6489], ["O", 0.3386, 0.1812, 0.6262], ["O", 0.1653, 0.3365, 0.9658], ["O", 0.1758, 0.3443, 0.624], ["O", 0.6669, 0.3446, 0.9648], ["Ge", 0.3292, 0.5186, 0.7892], ["O", 0.5121, 0.6293, 0.7793], ["Ge", 0.4633, 0.5593, 0.6877], ["Ge", 0.66, 0.5794, 0.8823], ["O", 0.2892, 0.7091, 0.8707], ["Ge", 0.6195, 0.0862, 0.8401], ["O", 0.2567, 0.9687, 0.7338], ["Ge", 0.4799, 0.2996, 0.8344], ["Ge", 0.827, 0.9402, 0.7093], ["O", 0.9629, 0.373, 0.8033], ["Ge", 0.0974, 0.1723, 0.7722], ["Zr", 0.7166, 0.1082, 0.7655], ["O", 0.6902, 0.8073, 0.7315], ["O", 0.4428, 0.8085, 0.9147], ["O", 0.688, 0.5376, 0.7507], ["O", 0.709, 0.2891, 0.7637], ["O", 0.07, 0.9684, 0.8559], ["O", 0.8729, 0.6869, 0.9632], ["O", 0.9912, 0.005, 0.6256], ["O", 0.6975, 0.9626, 0.9209], ["O", 0.3635, 0.6945, 0.9654], ["Ge", 0.5976, 0.6337, 0.7472], ["O", 0.6709, 0.3259, 0.6255], ["O", 0.8367, 0.1602, 0.9654], ["Zr", 0.0434, 0.808, 0.9351], ["O", 0.6634, 0.8373, 0.9662], ["O", 0.1081, 0.6821, 0.9162], ["O", 0.4945, 0.1468, 0.8402], ["O", 0.2411, 0.3321, 0.787], ["O", 0.7811, 0.9359, 0.8652], ["O", 0.1384, 0.73, 0.6728], ["Zr", 0.336, 0.8362, 0.652], ["Ge", 0.3751, 0.9059, 0.7232], ["O", 0.5108, 0.196, 0.9152], ["O", 0.9751, 0.914, 0.7137], ["O", 0.5117, 0.5198, 0.6235], ["O", 0.3328, 0.5723, 0.8246], ["O", 0.1924, 0.8431, 0.6237], ["O", 0.0, 0.5939, 0.7594], ["O", 0.5111, 0.9959, 0.9654], ["O", 0.337, 0.1696, 0.9654], ["O", 0.0032, 0.1685, 0.8348], ["O", 0.6397, 0.6308, 0.675], ["Ge", 0.3108, 0.4232, 0.9413], ["O", 0.9196, 0.9065, 0.9129], ["Ge", 0.8985, 0.063, 0.6481], ["Ge", 0.1614, 0.0395, 0.7166], ["Ge", 0.7007, 0.3376, 0.6625], ["O", 0.1154, 0.0523, 0.7962], ["O", 0.3325, 0.3918, 0.6699], ["O", 0.8191, 0.3349, 0.9173], ["O", 0.5852, 0.4502, 0.8556], ["Ge", 0.9851, 0.5468, 0.7963], ["O", 0.8357, 0.5136, 0.6723], ["Ge", 0.0082, 0.573, 0.6585], ["O", 0.5698, 0.6785, 0.8889], ["O", 0.3016, 0.2475, 0.843], ["O", 0.3748, 0.643, 0.6716]]}, "definitions": "The barrier for holes is the channel's valence edge less the insulator's, and that for electrons is the insulator's conduction edge less the channel's. By our own rule, the glass's valence edge passes over one filled level for every 20 anions, which in oxides usually puts it 0.2 to 0.7 eV under the highest, and with nitrogen can put it further. Its conduction edge passes over up to as many empty levels that are spread over fewer than ten atoms.", "run_times": ["r²SCAN and HSE06 on the channel's crystal (8 atoms): 8 s on 16 vCPUs (Intel Xeon).", "melt, quench and vibrations of the glass with PET-MAD, 6 runs (114 atoms): 2,086 to 2,244 s each on 4 vCPUs (AMD EPYC).", "r²SCAN relaxation of the glass in the DFT code, 6 runs (114 atoms): 181 to 609 s each on 16 vCPUs (AMD EPYC, Intel Xeon).", "levels of the glass in the DFT code, once with HSE06 and twice with dielectric-dependent PBE0, 6 runs (114 atoms): 412 to 1,887 s each on 16 vCPUs (AMD EPYC, Intel Xeon).", "melt and quench of the insulator on the channel with PET-MAD, 10 runs (285 atoms): 617 to 4,055 s each on 16 vCPUs (AMD EPYC, Intel Xeon).", "r²SCAN relaxation of the stack in the DFT code, 10 runs (381 atoms): 232 to 608 s each on 16 vCPUs (Intel Xeon)."]}